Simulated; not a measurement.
{"material": "amorphous SiO₂/largely crystalline HfO₂ with an oxide layer of 75% Zr and 25% B", "family": "dipole layers between amorphous silica and largely crystalline hafnia", "design": {"dopant": "B", "codopant": "Zr", "share": 75}, "added_cations_1e14_per_cm2": {"B": 1.81, "Zr": 5.44}, "method": "Learned potentials made this structure. NEP89 quenched the two films, and PET-MAD relaxed them, and then, with every mass set to 25 u, melted the middle of the stack at 5000 K, held it at 3200 K for 4.5 ps, cooled it to 1400 K in 9 ps and then to 100 K, and relaxed it. r²SCAN at 500 eV (PAW, Γ point, dipole correction) then relaxed it for up to 12 steps, towards 0.12 eV/Å. Atoms tagged 0 stayed where the potentials put them, and those tagged 2 moved as one body. The undoped stacks' and crystalline oxides' values were calculated beforehand in the DFT code, with the same PAW files. A threshold shift is the vacuum step of a blank, which is the same stack with a layer of HfO₂, less this stack's.", "check_against_measurements": "This method missed its check: for six elements, differences between mean shifts were 0.32 V off, where 0.25 was allowed and predicting no change gives 0.44. That supports a large change's direction, and not its size. The other quantities are unchecked. No measured shift was compared for B. No measured shift was compared for Zr.", "limits": "There is no silicon channel, gate metal or fixed charge, and the layer was put at the interface by hand. The potentials have no explicit long-range electrostatics. PET-MAD's energies favour large dipoles more than r²SCAN's do, so it probably exaggerates differences between layers. The slab's free faces can set its gap. The melt's height is fixed by an assumed volume for each oxide, which the added thickness mostly repeats.", "note": "This is one small glass. Its step scatters from glass to glass by 0.6 to 1.2 V, depending on the layer, so only the mean of many is a prediction. A state's shares are as the DFT code divides it among the atoms, and another division would give other shares.", "zero_of_the_shifts": "The blank only adds HfO₂ to HfO₂, which should shift nothing, yet its vacuum step lies 0.26 ± 0.05 V from that of the stack with no layer, for an unknown cause. So the zero of these shifts is unsure by about that much, and those from the blank were mostly more negative than the measured ones. This layer's mean shift is negative from the blank and positive from the stack with no layer, so the calculation doesn't show which way it moves a threshold.", "threshold_shift_of_all_cells_V": {"mean": -0.106, "standard_error": 0.074, "cells": 128, "mean_from_the_stack_with_no_layer": 0.158}, "r2SCAN": {"vacuum_step_hafnia_less_silica_eV": -2.039, "slab_gap_eV": 4.094, "highest_filled_state_shares": {"Si": 0.01, "O": 0.94, "Hf": 0.02, "B": 0.02, "Zr": 0.01}, "lowest_empty_state_shares": {"Si": 0.01, "O": 0.34, "Hf": 0.1, "B": 0.0, "Zr": 0.55}, "threshold_shift_V": -0.266, "largest_force_left_eV_per_angstrom": 0.114, "dopants": {"B": {"effective_coordination_number": 2.96, "oxygen_bond_angstrom": 1.366, "share_of_its_oxygens_on_Si": 0.33, "share_of_its_oxygens_on_Hf": 0.17}, "Zr": {"effective_coordination_number": 4.49, "oxygen_bond_angstrom": 2.037, "share_of_its_oxygens_on_Si": 0.46, "share_of_its_oxygens_on_Hf": 0.38}}, "Si_O_Si_bridges": 39, "oxygens_on_one_Si": 19, "O_O_bonds": 0}, "structure_from_the_learned_potentials": {"cell_angstrom": [10.5, 10.5, 29.0], "elements": "Si O Si Si Si O O Si O O Si O O O O O Si O Si O O O O Si O Si Si O O O O Si O O O Si Si Si O O O Si Si Si Si O Si O O O O O O Si O O Si O O O O O O O O O Si O O Si O O Hf Hf O O O O Hf O Hf O O O O O O O Hf O O O O Hf Hf O O O Hf Hf O O Hf Hf O O O Hf O O O O O O O Hf Hf O Hf O O O O O O O O Hf O Hf O Hf Hf O O Hf O Hf O Hf O Hf Hf O O B Zr B Zr O O O O Zr O O O O O Zr O O Zr O O Zr O", "tags": "00010100000110000111010101100011010000111011011010101100001101001110101121222121112211121121222212212221221122112221221111221112121121122122111111111111111111111111111", "positions_angstrom": [[4.517, 4.554, 6.181], [3.075, 4.313, 6.874], [4.161, 9.939, 6.198], [7.756, 7.322, 13.257], [8.043, 7.101, 6.263], [4.196, 0.758, 10.247], [4.951, 3.144, 5.524], [3.866, 0.668, 8.679], [1.1, 3.578, 8.541], [8.564, 9.489, 8.629], [5.426, 1.963, 6.541], [10.044, 0.598, 10.443], [0.613, 2.038, 12.582], [9.339, 2.092, 8.269], [1.422, 2.11, 6.433], [8.844, 5.83, 5.667], [1.598, 0.598, 7.014], [0.158, 10.397, 19.807], [3.952, 0.924, 11.85], [7.652, 10.206, 11.005], [9.036, 8.365, 6.325], [5.077, 5.84, 12.138], [6.899, 2.22, 7.107], [7.107, 9.142, 18.942], [2.257, 0.732, 8.492], [6.4, 5.762, 11.2], [8.958, 9.847, 10.156], [7.51, 6.721, 7.761], [4.508, 1.939, 7.895], [8.569, 0.456, 6.372], [2.734, 10.407, 12.264], [10.169, 8.697, 12.398], [5.689, 4.797, 7.288], [3.833, 8.109, 12.845], [2.621, 10.382, 5.978], [6.006, 6.187, 8.06], [9.541, 4.578, 6.382], [8.461, 1.982, 6.888], [7.379, 6.949, 11.714], [5.911, 5.985, 9.666], [9.781, 10.244, 12.858], [9.264, 9.726, 7.162], [3.96, 6.513, 13.092], [2.584, 9.087, 13.163], [1.624, 3.633, 6.988], [3.58, 2.389, 12.411], [9.935, 1.161, 11.964], [5.227, 0.574, 5.726], [7.268, 4.376, 11.367], [0.638, 4.596, 6.123], [9.559, 4.641, 12.835], [5.017, 7.252, 7.339], [7.083, 3.466, 16.388], [5.111, 0.886, 16.637], [9.304, 4.631, 8.016], [4.519, 5.859, 5.19], [5.155, 7.275, 5.712], [0.322, 10.137, 7.207], [7.232, 8.791, 13.616], [5.295, 0.491, 12.628], [6.736, 7.377, 5.329], [7.345, 5.966, 16.968], [4.384, 8.617, 5.291], [4.37, 9.854, 7.837], [9.748, 8.572, 10.843], [9.737, 3.75, 10.433], [8.749, 3.79, 11.73], [8.979, 3.137, 5.866], [1.21, 8.306, 12.659], [10.008, 3.449, 8.901], [5.543, 3.889, 14.13], [1.221, 6.241, 15.279], [3.606, 2.822, 22.29], [1.85, 6.301, 19.686], [8.85, 1.411, 21.805], [3.609, 1.45, 23.764], [1.859, 3.94, 21.988], [2.001, 2.158, 17.975], [0.108, 2.825, 22.285], [8.649, 9.732, 18.568], [5.336, 0.97, 19.816], [1.777, 1.616, 14.648], [5.355, 1.411, 21.804], [3.604, 6.709, 23.735], [1.826, 7.501, 17.954], [8.551, 2.05, 18.21], [7.035, 8.203, 17.53], [1.862, 9.196, 21.976], [3.642, 8.91, 18.445], [7.16, 5.374, 19.862], [7.107, 4.27, 23.809], [0.289, 5.148, 20.016], [3.604, 4.267, 23.81], [0.11, 8.08, 22.256], [5.355, 5.418, 23.374], [8.855, 3.937, 21.993], [6.672, 0.604, 16.574], [3.613, 9.506, 23.794], [8.86, 0.155, 23.382], [0.046, 8.953, 18.264], [5.355, 3.938, 21.998], [0.109, 4.27, 23.803], [7.11, 8.076, 22.26], [3.588, 3.603, 18.378], [0.106, 6.71, 23.728], [5.352, 6.665, 21.782], [8.032, 1.238, 14.309], [9.09, 6.178, 19.73], [5.364, 9.194, 21.979], [1.859, 6.669, 21.778], [0.138, 2.426, 19.97], [3.56, 5.151, 19.844], [7.104, 1.452, 23.766], [0.111, 9.507, 23.794], [0.109, 1.451, 23.755], [8.899, 0.931, 19.787], [3.611, 8.077, 22.258], [7.104, 6.71, 23.737], [7.249, 3.794, 18.502], [3.576, 10.423, 19.98], [0.112, 9.954, 16.483], [3.598, 2.489, 20.13], [8.851, 6.666, 21.779], [7.114, 9.506, 23.8], [6.916, 2.562, 20.122], [3.64, 7.712, 20.131], [1.919, 10.0, 18.181], [1.858, 5.418, 23.367], [1.855, 4.833, 17.936], [7.104, 2.823, 22.291], [5.38, 4.58, 18.283], [8.258, 1.888, 16.103], [8.857, 5.417, 23.369], [10.131, 2.745, 16.374], [5.535, 9.668, 18.706], [5.362, 0.155, 23.383], [1.863, 1.413, 21.803], [0.196, 3.448, 18.117], [8.859, 9.195, 21.977], [1.862, 0.156, 23.38], [9.171, 7.234, 17.927], [1.882, 1.024, 19.696], [5.28, 6.26, 19.561], [7.121, 10.48, 20.156], [3.974, 10.189, 16.786], [7.853, 7.141, 17.382], [0.736, 5.626, 13.5], [1.236, 2.452, 13.724], [7.172, 0.134, 12.92], [2.383, 9.336, 14.737], [7.059, 7.889, 20.05], [0.13, 7.719, 20.067], [4.43, 1.643, 15.386], [2.818, 6.154, 16.447], [4.373, 7.033, 17.731], [1.564, 3.771, 13.921], [4.244, 6.316, 14.724], [2.533, 5.846, 12.705], [9.45, 7.477, 13.257], [3.791, 3.108, 14.286], [3.742, 4.31, 16.26], [7.236, 6.206, 14.276], [6.059, 5.181, 15.521], [8.609, 2.151, 12.03], [4.936, 1.896, 17.98], [1.888, 0.202, 16.093], [9.074, 4.591, 18.381]]}, "structure_after_r2SCAN": {"cell_angstrom": [10.5, 10.5, 29.0], "elements": "Si O Si Si Si O O Si O O Si O O O O O Si O Si O O O O Si O Si Si O O O O Si O O O Si Si Si O O O Si Si Si Si O Si O O O O O O Si O O Si O O O O O O O O O Si O O Si O O Hf Hf O O O O Hf O Hf O O O O O O O Hf O O O O Hf Hf O O O Hf Hf O O Hf Hf O O O Hf O O O O O O O Hf Hf O Hf O O O O O O O O Hf O Hf O Hf Hf O O Hf O Hf O Hf O Hf Hf O O B Zr B Zr O O O O Zr O O O O O Zr O O Zr O O Zr O", "tags": "00010100000110000111010101100011010000111011011010101100001101001110101121222121112211121121222212212221221122112221221111221112121121122122111111111111111111111111111", "positions_angstrom": [[4.517, 4.554, 6.181], [3.075, 4.313, 6.874], [4.161, 9.939, 6.198], [7.643, 7.073, 13.313], [8.043, 7.101, 6.263], [4.198, 0.675, 10.241], [4.951, 3.144, 5.524], [3.866, 0.668, 8.679], [1.1, 3.578, 8.541], [8.564, 9.489, 8.629], [5.426, 1.963, 6.541], [9.971, 0.385, 10.49], [0.44, 1.816, 12.653], [9.339, 2.092, 8.269], [1.422, 2.11, 6.433], [8.844, 5.83, 5.667], [1.598, 0.598, 7.014], [-0.029, 9.958, 19.708], [3.825, 0.68, 11.819], [7.544, 9.98, 11.016], [9.036, 8.365, 6.325], [4.978, 5.564, 12.091], [6.899, 2.22, 7.107], [6.931, 8.72, 18.815], [2.257, 0.732, 8.492], [6.313, 5.581, 11.168], [8.878, 9.674, 10.18], [7.51, 6.721, 7.761], [4.508, 1.939, 7.895], [8.569, 0.456, 6.372], [2.632, 10.094, 12.103], [10.039, 8.444, 12.375], [5.689, 4.797, 7.288], [3.708, 7.803, 12.799], [2.621, 10.382, 5.978], [6.006, 6.187, 8.06], [9.541, 4.578, 6.382], [8.461, 1.982, 6.888], [7.262, 6.743, 11.77], [5.872, 5.95, 9.654], [9.658, 9.986, 12.857], [9.264, 9.726, 7.162], [3.822, 6.201, 13.021], [2.461, 8.804, 13.047], [1.624, 3.633, 6.988], [3.369, 2.106, 12.405], [9.788, 0.943, 12.0], [5.227, 0.574, 5.726], [7.19, 4.2, 11.265], [0.638, 4.596, 6.123], [9.397, 4.419, 12.856], [5.017, 7.252, 7.339], [6.914, 3.1, 16.312], [4.93, 0.476, 16.529], [9.304, 4.631, 8.016], [4.519, 5.859, 5.19], [5.155, 7.275, 5.712], [0.322, 10.137, 7.207], [7.085, 8.525, 13.691], [5.126, 0.22, 12.648], [6.736, 7.377, 5.329], [7.058, 5.562, 17.047], [4.384, 8.617, 5.291], [4.37, 9.854, 7.837], [9.598, 8.341, 10.825], [9.718, 3.681, 10.442], [8.653, 3.603, 11.677], [8.979, 3.137, 5.866], [1.084, 8.02, 12.561], [10.008, 3.449, 8.901], [5.377, 3.551, 14.069], [1.093, 6.01, 15.182], [3.415, 2.349, 22.187], [1.643, 5.862, 19.585], [8.658, 0.938, 21.702], [3.417, 0.977, 23.662], [1.668, 3.467, 21.885], [1.801, 1.718, 17.871], [-0.084, 2.353, 22.183], [8.475, 9.317, 18.468], [5.158, 0.523, 19.717], [1.607, 1.382, 14.697], [5.164, 0.939, 21.701], [3.413, 6.237, 23.632], [1.655, 7.082, 17.856], [8.38, 1.634, 18.114], [6.878, 7.859, 17.358], [1.67, 8.724, 21.873], [3.463, 8.485, 18.357], [6.974, 4.903, 19.829], [6.916, 3.798, 23.706], [0.083, 4.71, 19.907], [3.412, 3.795, 23.708], [-0.081, 7.607, 22.154], [5.164, 4.945, 23.271], [8.664, 3.464, 21.891], [6.495, 0.214, 16.405], [3.421, 9.033, 23.692], [8.668, -0.317, 23.279], [-0.138, 8.536, 18.15], [5.163, 3.465, 21.895], [-0.082, 3.797, 23.7], [6.918, 7.604, 22.158], [3.387, 3.177, 18.295], [-0.085, 6.237, 23.625], [5.161, 6.192, 21.679], [7.938, 0.992, 14.184], [8.877, 5.749, 19.616], [5.173, 8.722, 21.876], [1.668, 6.197, 21.675], [-0.05, 1.979, 19.886], [3.343, 4.709, 19.754], [6.913, 0.979, 23.663], [-0.08, 9.035, 23.692], [-0.083, 0.978, 23.652], [8.71, 0.496, 19.687], [3.42, 7.605, 22.155], [6.913, 6.237, 23.634], [7.06, 3.369, 18.431], [3.397, 9.976, 19.888], [-0.053, 9.604, 16.406], [3.403, 2.036, 20.029], [8.66, 6.194, 21.676], [6.922, 9.034, 23.697], [6.745, 2.089, 20.028], [3.455, 7.264, 20.031], [1.74, 9.562, 18.103], [1.667, 4.945, 23.264], [1.659, 4.413, 17.831], [6.913, 2.351, 22.188], [5.183, 4.107, 18.269], [8.081, 1.529, 16.012], [8.665, 4.945, 23.266], [9.939, 2.395, 16.278], [5.357, 9.243, 18.595], [5.17, -0.317, 23.28], [1.671, 0.941, 21.7], [-0.002, 3.032, 18.037], [8.668, 8.722, 21.874], [1.671, -0.317, 23.277], [8.98, 6.822, 17.801], [1.698, 0.575, 19.603], [5.093, 5.797, 19.476], [6.94, 10.016, 20.06], [3.792, 9.786, 16.704], [7.646, 6.756, 17.301], [0.614, 5.38, 13.416], [1.056, 2.226, 13.791], [7.004, -0.174, 12.907], [2.224, 9.109, 14.604], [6.889, 7.429, 19.895], [-0.064, 7.277, 19.956], [4.236, 1.269, 15.314], [2.65, 5.766, 16.374], [4.204, 6.596, 17.641], [1.431, 3.538, 13.956], [4.08, 5.948, 14.65], [2.406, 5.542, 12.6], [9.326, 7.25, 13.269], [3.61, 2.785, 14.27], [3.606, 3.938, 16.212], [7.137, 5.931, 14.319], [5.915, 4.83, 15.444], [8.501, 1.976, 11.932], [4.764, 1.462, 17.888], [1.723, -0.123, 16.044], [8.878, 4.177, 18.279]]}, "run_times": ["melt and quench of 2 cells with the learned potential PET-MAD, 64 runs (167 atoms): 2,121 to 6,222 s each on 4 vCPUs (AMD EPYC, Intel Xeon).", "r²SCAN relaxation, 128 runs (167 atoms): 126 to 1,137 s each on 16 vCPUs (AMD EPYC, Intel Xeon).", "HSE06 single point, 4 runs (167 atoms): 639 to 1,405 s each on 16 vCPUs (AMD EPYC, Intel Xeon)."]}